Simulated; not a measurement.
{"formula": "NiTe2", "space_group": "Pa-3", "property": "surface energy and work function", "of": {"face": "(1 1 0)", "terminations": ["NiTe, with Te at 1.15 Å beneath it as cut", "Te, with NiTe at 1.15 Å beneath it as cut"]}, "method": {"name": "r²SCAN on a slab", "program": "dft", "known_error": "In our r²SCAN tests on four faces of Fe and Ni, work functions were 0.25 to 1.0 eV too low, and Fe's mean surface energy matched measurement; other magnets' are untested."}, "notes": ["The slab was started in the crystal's magnetic order, and no other was tried at the face.", "The surface stress is rough: in our test on one face of a metal, it went from 0.8 to 1.9 N/m with the mesh and the thickness.", "The moments are sizes, for each element's outermost atoms, however deep those lie. Each is within a sphere whose radius is about 0.4 of its atom's shortest bond, so a change in that bond at the face changes the value by that alone.", "The cut breaks 11.8 Ni–Te (2.67 to 2.69 Å) and 1.7 Te–Te (2.85 Å) bonds per nm², for the two new faces together.", "The slab's two sides differ, so its energy and stress are their means, and any pair of numbers is in the order of the terminations.", "The slab is bare and stoichiometric. A learned potential (PET-OMat) chose its cut and starting positions, from which r²SCAN relaxed it, with its middle held. A reconstruction may have been missed, and no other thickness was tried.", "The values leave out spin–orbit coupling.", "The remaining notes are on the crystal's structure and ground state.", "A real form can lie above another if it is made at high pressure or temperature. DFT can also misrank two forms, as r²SCAN puts rutile above anatase, and hcp Co above bcc."], "caution": "Some of these results are doubtful; see the notes after them.", "values": {"mean_surface_energy_J_per_m2": 0.4, "work_function_eV": [4.84, 4.72], "mean_tensile_surface_stress_averaged_over_directions_N_per_m": 0.9, "outer_atoms_move_out_from_slab_middle_A": [{"Te": -0.24, "Ni": {"least": -1.34, "greatest": -0.89}}, {"Te": {"least": -0.05, "greatest": 0.18}}], "moment_within_spheres_of_topmost_atoms_μB": [{"Ni": 0.08}, {"Ni": 0.16}], "their_moment_within_spheres_in_the_crystal_μB": [{"Ni": 0.84}, {"Ni": 0.84}]}, "measured": ["Measured on NiTe2 (P-3m1): work function 4.5 eV (single crystal, (0001) face, 300 K, low-energy cutoff in two-photon photoemission)."], "structure": {"cell": {"a": 6.47}, "sites": [["Ni", "4a", 0, 0, 0], ["Te", "8c", 0.3726, 0.3726, 0.3726]], "relaxed_in": "r²SCAN", "starting_structure": "a calculated one from the Materials Project", "slab": {"atoms": 36, "thickness_A": 13.7, "surface_cell": {"a": 6.45, "b": 9.16, "gamma": 90.0}}}, "ground_state": {"method": "r²SCAN", "program": "dft", "energy_above_hull_meV_per_atom": 63, "magnetic_order": "antiferromagnetic"}, "notes_on_the_results": {"notes": ["Relaxing forms new Ni–Te bonds of 2.57 Å in place of severed ones.", "It moves Ni atoms by up to 1.7 Å, so the values are of a face that has rearranged, and may no longer end as it was cut.", "Another cut of this face, which the learned potential puts about as low or lower, wasn't calculated to the end or failed a check.", "The remaining notes are on the crystal's structure and ground state.", "The crystal lies 63 meV per atom above another structure of this formula, a measured one (COD 1539163) in space group P-3m1.", "Only some starts reach its moments, and DFT often gives such a metal moments that the real one lacks, so this one's may not be real.", "In its magnetic order, a distortion strains the crystal by up to 0.5%, which is averaged out in the structure that is given."]}, "run_times": {"this_property": ["The learned potential PET-OMat, first guess at the structure, which DFT may not use (12 atoms): 8 s on 4 vCPUs (Intel Xeon).", "The learned potential PET-OMat, screening and relaxations of candidate slabs, 3 runs (at most 96 atoms): from 83 s (1 face) to 2.7 min (8 faces) on 16 vCPUs, summing to 5.7 min.", "r²SCAN relaxation in a fixed cell, 11 runs (spin-polarised, cell with vacuum): from 4.2 min (24 atoms, 36 k-points, 5 steps) to 13 min (24 atoms, 36 k-points, 10 steps) on 16 vCPUs, summing to 91 min.", "r²SCAN single point, 9 runs (spin-polarised): from 51 s (12 atoms, 891 k-points) to 11 min (36 atoms, 54 k-points, cell with vacuum) on 16 vCPUs, summing to 34 min.", "Together these used 35 vCPU-hours.", "These runs were for 6 cuts of its faces together."]}}